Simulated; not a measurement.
{"formula": "Sc2CuAs", "space_group": "P2_1/m", "property": "relaxed structure and formation energy", "method": {"name": "r²SCAN", "program": "dft", "known_error": "On compounds other than oxides and halides in our tests, it missed measured formation enthalpies by 0.06 eV per atom and volumes by 1.6% on average. Its competing phases and elements may have used any of our builds. Put on one zero, their energies agreed within 0.13 meV per atom in nine of ten, but about one magnetic run in fifty ended in another state."}, "notes": ["A learned potential took the relaxation's first steps, and DFT finished it. No distortion of lower symmetry was looked for, except any that an order of spins or orbitals brings, so the crystal may be unstable against one.", "The hull is built from a list of measured and predicted phases of these elements, in the same method. Most of those were relaxed by a learned potential and then loosely by DFT, which in a few left the potential's cell as it was.", "In our tests the cohesive energies of 22 transition metals missed by 0.4 eV per atom on average, and a compound carries its elements' errors in proportion.", "The states at the Fermi level are averaged over about 0.1 eV.", "A label such as Sc1 counts that element's sites, in the structure's order.", "The formation energy is relative to hcp Sc (ferromagnetic in r²SCAN, unlike the real metal; the moments lower that metal by about 40 meV per Sc atom), fcc Cu and black As (not its usual form).", "Our list of phases has no other structure of this formula, so none was compared."], "structure": {"cell": {"a": 5.341, "b": 3.776, "c": 7.656, "beta": 108.59}, "sites": [["Sc", "2e", 0.202, 0.25, 0.4258], ["Sc", "2e", 0.7178, 0.25, 0.9332], ["Cu", "2e", 0.1314, 0.25, 0.7908], ["As", "2e", 0.6277, 0.25, 0.292]], "relaxed_in": "r²SCAN", "before_relaxation": {"source": "a calculated one from the Alexandria database", "space_group": "P2_1/m", "cell": {"a": 5.387, "b": 3.825, "c": 7.639, "beta": 109.51}, "sites": [["Sc", "2e", 0.2057, 0.25, 0.4251], ["Sc", "2e", 0.7188, 0.25, 0.932], ["Cu", "2e", 0.1311, 0.25, 0.7919], ["As", "2e", 0.6282, 0.25, 0.2923]]}}, "values": {"formation_energy_eV_per_atom": -0.842, "energy_above_hull_meV_per_atom": 90, "cohesive_energy_eV_per_atom": 4.55, "band_gap_eV": 0.0, "states_at_fermi_level_per_eV_per_atom": 0.76, "unenhanced_sommerfeld_coefficient_mJ_per_K2_per_mol_of_atoms": 1.79, "density_g_per_cm3": 5.18, "volume_Å3_per_atom": 18.29, "magnetic_order": "none", "dimensions_of_bonding": 3, "is_polar": false, "nearest_neighbours_Å": {"Cu–As": 2.48, "Sc–Cu": 2.76}, "neighbours": {"Sc1": "3 Cu (2 at 2.76 and 1 at 2.94 Å), 4 As (1 at 2.78, 2 at 2.79 and 1 at 2.91 Å) and 6 Sc (2 at 3.33, 2 at 3.47 and 2 at 3.56 Å)", "Sc2": "4 Cu (3 at 2.76 and 1 at 2.97 Å), 3 As (2 at 2.81 and 1 at 2.94 Å) and 6 Sc (2 at 3.40, 2 at 3.43 and 2 at 3.47 Å)", "Cu": "2 As at 2.48 Å (99° apart) and 7 Sc (5 at 2.76, 1 at 2.94 and 1 at 2.97 Å)", "As": "2 Cu at 2.48 Å (99° apart) and 7 Sc at 2.78 to 2.94 Å"}, "shortest_distances_of_other_pairs_Å": {"Cu–Cu": 3.78}, "lowest_mixture_of_other_formulas": [{"formula": "ScAs", "space_group": "Fm-3m", "share_of_atoms": 0.5, "formation_energy_eV_per_atom": -1.593, "structure_is_from": "the Materials Project"}, {"formula": "ScCu", "space_group": "Pm-3m", "share_of_atoms": 0.5, "formation_energy_eV_per_atom": -0.27, "structure_is_from": "the Materials Project"}], "energy_above_that_mixture_meV_per_atom": 90}, "notes_on_the_results": {"notes": ["Through its 4 As, Sc1 shares edges with 5 Sc, and corners with 14 Sc (Sc–As–Sc 77 to 156°). Through its 3 As, Sc2 shares edges with 3 Sc, and corners with 12 Sc (Sc–As–Sc 77 to 156°). That count leaves out Cu.", "No lower state came from starting with parallel or opposed spins. The first, coarse run had moments, which died in the relaxation."]}, "run_times": {"relaxation_and_ground_state": ["The learned potential PET-MAD, first guess at the structure, which DFT may not use (8 atoms): 13 s on 4 vCPUs (AMD EPYC).", "r²SCAN single point, 10 runs (8 atoms): from 10 s (240 k-points, light settings) to 34 s (240 k-points, spin-polarised, light settings) on 4 vCPUs (AMD EPYC), summing to 3.5 min.", "r²SCAN single point, 3 runs: from 10 s (8 atoms, 616 k-points) to 21 s (16 atoms, 120 k-points, spin-polarised, light settings) on 16 vCPUs (AMD EPYC), summing to 47 s.", "r²SCAN relaxation, 2 runs (8 atoms, 240 k-points, spin-polarised, 6 steps): 26 to 29 s each on 16 vCPUs (AMD EPYC).", "r²SCAN single point with band energies (8 atoms, 288 k-points, bands at 426 k-points): 13 s on 16 vCPUs (AMD EPYC).", "Together these used 46 vCPU-minutes."]}}